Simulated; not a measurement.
{"formula": "TlHg2Cl4", "space_group": "P1", "property": "orbital make-up of the electronic states", "method": {"name": "r²SCAN+rVV10, with Löwdin's projections of the states", "program": "our DFT code", "known_error": "In our tests on 61 crystals, our DFT code and VASP agreed within 0.05 eV on a centre and 1 point on a share nine times in ten, but another choice of orbitals often changes a share by 10 to 60% of itself, and typically moves a centre by 0.1 eV, or by 0.3 for an early metal's d and 0.7 for a metal's p."}, "notes": ["Our DFT code projects the states on free atoms' orbitals, made orthogonal by Löwdin's method, and our own script averages over energy, so counts and shares are approximate.", "A shell's centre is the mean energy of the middle 80% of its filled states, over all its element's atoms, and its marks are the means around their 10% and 90% points. Its count includes its share of the bonds, so a formally empty shell has one too.", "Energies are from the valence-band top, and states are counted down to −17 eV. A shell may have gaps between its marks, so its centre is a mean and needn't be a level. Weight in a distant band can pull a mark far out, and the centre too.", "The shares of the highest filled and the lowest empty state are means over any states that are degenerate with them. Those within 0.3 eV can differ, since a flatter band nearby can outweigh that state.", "These states are calculated without spin–orbit coupling, which would split Hg 5d and Tl 6p.", "The remaining notes are on the crystal's structure and ground state.", "Without spin–orbit coupling, the gap in r²SCAN+rVV10 of a halide of Tl or Pb is typically about 10% too narrow."], "caution": "Some of these results are doubtful; see the notes after them.", "structure": {"cell": {"a": 6.452, "b": 7.895, "c": 8.737, "alpha": 106.82, "beta": 100, "gamma": 100.81}, "sites": [["Tl", "1a", 0, 0, 0], ["Tl", "1a", 0.2751, -0.0364, 0.6504], ["Hg", "1a", 0.0738, 0.3468, 0.6617], ["Hg", "1a", 0.4637, 0.5198, 0.69], ["Hg", "1a", 0.6045, 0.444, 0.2698], ["Hg", "1a", 0.6019, 0.9359, 0.2795], ["Cl", "1a", 0.3579, 0.126, 0.3485], ["Cl", "1a", 0.3767, 0.3086, 0.9732], ["Cl", "1a", 0.3768, 0.6458, 0.3785], ["Cl", "1a", 0.4662, 0.8533, 0.943], ["Cl", "1a", 0.8444, 0.6253, 0.6864], ["Cl", "1a", 0.7785, 0.1068, 0.6725], ["Cl", "1a", 0.8793, 0.7712, 0.2594], ["Cl", "1a", 0.8928, 0.2874, 0.2952]], "relaxed_in": "r²SCAN+rVV10", "starting_structure": "a calculated one from the Alexandria database"}, "values": {"filled_shells": {"Tl 6s": {"electrons_per_atom": 1.9, "centre_eV": -3.28, "lower_mark_eV": -5.2, "upper_mark_eV": -0.7}, "Tl 6p": {"electrons_per_atom": 0.8, "centre_eV": null, "lower_mark_eV": null, "upper_mark_eV": -1.4}, "Hg 5d": {"electrons_per_atom": 9.9, "centre_eV": -5.7, "lower_mark_eV": -6.6, "upper_mark_eV": -4.2}, "Cl 3p": {"electrons_per_atom": 5.6, "centre_eV": -2.18, "lower_mark_eV": -4.8, "upper_mark_eV": -0.9}}, "shares_within_0.3_eV_of_the_valence_band_top_percent": {"Cl 3p": 59, "Hg 5d": 4, "Tl 6s": 4, "Tl 6p": 1, "the rest": 32}, "shares_within_0.3_eV_of_the_conduction_band_bottom_percent": {"Cl 3p": 24, "Tl 6p": 16, "Hg 5d": 3, "the rest": 57}, "shares_of_the_highest_filled_state_percent": {"Cl 3p": 59, "Tl 6s": 4, "Hg 5d": 4, "Tl 6p": 1, "the rest": 32}, "shares_of_the_lowest_empty_state_percent": {"Cl 3p": 25, "Tl 6p": 13, "Hg 5d": 2, "Tl 6s": 1, "the rest": 59}}, "ground_state": {"method": "r²SCAN+rVV10", "program": "our DFT code", "energy_above_hull_meV_per_atom": 64, "magnetic_order": "none"}, "notes_on_the_results": {"notes": ["Part of Tl 6p lies far down, among the s bands, which pull its lower mark down to −14.8 eV, and can pull its centre too, which comes out at −5.24 eV, so neither is given as a value.", "The rest of the states lies in shells that aren't named, such as most elements' outer s, or in no orbital, as between the atoms. At the conduction-band bottom it is so large that the named shells are a poor description. Most metals' empty p shells aren't projected on, so their neighbours' counts and shares take in part of that weight.", "The remaining notes are on the crystal's structure and ground state.", "The crystal's relaxation moved far from the starting structure."]}, "run_times": {"this_property": ["Our DFT code, r²SCAN+rVV10 single point with density of states (14 atoms, 48 k-points, 504-point k-mesh for the density of states): 4.3 min on 16 vCPUs (Intel Xeon)."]}}